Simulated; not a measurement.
{"formula": "Ti4Mo3Pd", "space_group": "Pmmm", "property": "Bader charges", "method": {"name": "r²SCAN, with Bader's analysis of the density", "program": "our DFT code", "known_error": "In our tests on over 100 crystals, our DFT code's and VASP's mean charges of an element differed by 0.01 e in the median, and by about 0.3 e at most, in perchlorates, where our DFT code's match a calculation with all the electrons."}, "notes": ["Sites are numbered by element in the order of the structure's list, and are given only where an element's atoms differ by 0.05 e or more.", "A Bader charge is not an oxidation state: in a salt it's usually smaller, and in an alloy it also counts how the atoms share the space.", "Our own script averages the atoms' charges, and gives any maximum of the density on a bond between two like atoms of a non-metal or metalloid to those atoms.", "Electrons between the atoms, as in an electride, count as an atom's unless the density has a maximum there."], "values": {"mean_charges_e": {"Ti": 1.16, "Mo": -1.05, "Pd": -1.49}, "charges_of_unlike_sites_e": {"Ti1": 1.12, "Ti2": 1.2, "Ti3": 1.17, "Mo1": -1.14, "Mo2": -1.01}, "mean_basin_volumes_Å3": {"Ti": 10.4, "Mo": 20.8, "Pd": 21.1}}, "structure": {"cell": {"a": 3.156, "b": 4.533, "c": 8.725}, "sites": [["Ti", "1a", 0, 0, 0], ["Ti", "1c", 0, 0, 0.5], ["Ti", "2r", 0, 0.5, 0.2451], ["Mo", "1f", 0.5, 0.5, 0], ["Mo", "2s", 0.5, 0, 0.2528], ["Pd", "1h", 0.5, 0.5, 0.5]], "relaxed_in": "r²SCAN", "starting_structure": "a calculated one from the Alexandria database"}, "ground_state": {"method": "r²SCAN", "program": "our DFT code", "energy_above_hull_meV_per_atom": 53, "magnetic_order": "none"}, "run_times": {"this_property": ["Our DFT code, r²SCAN single point with Bader charges (8 atoms, 704 k-points): 33 s on 4 vCPUs (AMD EPYC)."]}}